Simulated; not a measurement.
{"formula": "Lu2O3", "space_group": "Ia-3", "property": "relaxed structure and ground state", "method": {"name": "PBE0", "program": "dft", "in_general": "The crystal is relaxed with density functional theory in a plane-wave PAW code, using PBE0, a hybrid functional with a quarter of exact exchange, with spin. DFT starts from a learned potential's guess (PET-MAD or PET-OMat) where that lies near the starting structure, and from the starting structure too where the guess goes far. A few collinear magnetic orders are tried wherever a moment survives, and the relaxation keeps the starting symmetry unless such an order lowers it. All this is at 0 K, for perfectly ordered crystals, without zero-point energy, spin–orbit coupling, a Hubbard U or long-range dispersion forces. Here r²SCAN relaxes each crystal first and searches its magnetic orders. PBE0 then relaxes it again on a coarser k-mesh, and its energy is corrected to the usual mesh by the change that r²SCAN shows between the two. In HSE06, where we tested it, that leaves an error of about 2 meV per atom in an insulator, and up to 20 in a metal. Where both functionals give a crystal no moments and a gap of over 0.15 eV, and r²SCAN shows that the coarser mesh displaces its structure, that is corrected in the same way."}, "values": {"volume_Å3_per_atom": 14.03, "density_g_per_cm3": 9.42, "formation_energy_eV_per_atom": -3.694, "band_gap_eV": 6.03, "least_direct_gap_eV": 6.03, "magnetic_order": "none"}, "structure": {"cell": {"a": 10.393}, "sites": [["Lu", "8a", 0, 0, 0], ["Lu", "24d", 0.2833, 0, 0.25], ["O", "48e", 0.0976, 0.1414, 0.6301]], "relaxed_in": "PBE0", "starting_structure": "a published one from the Crystallography Open Database, whose coordinates are uncertain", "before_relaxation": {"space_group": "Ia-3", "cell": {"a": 10.396}, "sites": [["Lu", "8a", 0, 0, 0], ["Lu", "24d", 0.28, 0, 0.25], ["O", "48e", 0.105, 0.135, 0.63]]}}, "measured": ["Measured at an unlisted temperature: a = 10.396 Å (Bommer, Zeitschrift für anorganische und allgemeine Chemie 241, 273, 1939; COD 1537844). Cells that old were often given in kX units, and so may be 0.2% too short. The relaxed volume is 0.1% smaller. Only the cell is compared, since that entry's coordinates are uncertain."], "notes_on_the_results": {"notes": ["Relaxed Lu₂O₃: space group Ia-3, 40 atoms in the primitive cell, 14.03 Å³ per atom, 9.42 g/cm³", "Neighbours: Lu1 has 6 O at 2.24 Å [LuO₆ octahedron, angles 80 to 100°]. Lu2 has 6 O (2 at 2.20, 2 at 2.22 and 2 at 2.29 Å). O has 4 Lu at 2.20 to 2.29 Å. The shortest Lu–Lu distance is 3.44 Å.", "Formation energy: −3.694 eV per atom, from hcp Lu (space group P6_3/mmc, ferromagnetic in the lowest state that our search found in PBE0, unlike the real metal) and O₂ molecules.", "Magnetism: no moments.", "r²SCAN had relaxed the crystal to 13.89 Å³ per atom.", "Band gap (PBE0): 6.03 eV, direct, at Γ. On this structure r²SCAN's gap is 4.07 eV, and direct."]}, "run_times": {"this_calculation": ["The learned potential PET-MAD, first guess at the structure, which DFT may not use (40 atoms): 10 s on 4 vCPUs (Intel Xeon).", "r²SCAN single point, 3 runs (40 atoms): from 16 s (2×2×2 k-mesh) to 38 s (3×3×3 k-mesh, spin-polarised) on 4 vCPUs (AMD EPYC), summing to 83 s.", "r²SCAN single point (40 atoms, 5×5×5 k-mesh): 9 s on 16 vCPUs (AMD EPYC).", "r²SCAN relaxation (40 atoms, 3×3×3 k-mesh, 5 steps): 8 s on 16 vCPUs (AMD EPYC).", "PBE0 relaxation (40 atoms, 2×2×2 k-mesh, 5 steps): 57 s on 16 vCPUs (AMD EPYC).", "r²SCAN single point with band energies (40 atoms, 3×3×3 k-mesh, bands at 25 k-points): 18 s on 16 vCPUs (Intel Xeon).", "r²SCAN single point with band energies (40 atoms, 3×3×3 k-mesh, bands at 2 k-points): 16 s on 4 vCPUs (AMD EPYC).", "PBE0 single point (40 atoms, 2×2×2 k-mesh): 19 s on 16 vCPUs (AMD EPYC).", "Together these used 37 vCPU-minutes."]}}